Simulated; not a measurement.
{"formula": "C2H5O6P", "space_group": "P2_1/c", "property": "orbital make-up of the electronic states", "method": {"name": "r²SCAN+rVV10, with Löwdin's projections of the states", "program": "our DFT code", "known_error": "In our tests on 61 crystals, our DFT code and VASP agreed within 0.05 eV on a centre and 1 point on a share nine times in ten, but another choice of orbitals often changes a share by 10 to 60% of itself, and typically moves a centre by 0.1 eV, or by 0.3 for an early metal's d and 0.7 for a metal's p."}, "notes": ["Our DFT code projects the states on free atoms' orbitals, made orthogonal by Löwdin's method, and our own script averages over energy, so counts and shares are approximate.", "A shell's centre is the mean energy of the middle 80% of its filled states, over all its element's atoms, and its marks are the means around their 10% and 90% points. Its count includes its share of the bonds, so a formally empty shell has one too.", "What a shell has below the lowest energy that is counted, as in the 2s bands of N, O and F, is left out, so its count can be short.", "Energies are from the valence-band top, and states are counted down to −12 eV. A shell may have gaps between its marks, so its centre is a mean and needn't be a level. Weight in a distant band can pull a mark far out, and the centre too.", "The shares of the highest filled and the lowest empty state are means over any states that are degenerate with them. Those within 0.3 eV can differ, since a flatter band nearby can outweigh that state.", "The rest of the states lies in shells that aren't named, such as most elements' outer s, or in no orbital, as between the atoms.", "The remaining notes are on the crystal's structure and ground state.", "In a crystal of molecules, the gap in r²SCAN+rVV10 was typically 35 to 45% narrower than by G₀W₀ in our tests."], "values": {"filled_shells": {"C 2p": {"electrons_per_atom": 2.2, "centre_eV": -5.08, "lower_mark_eV": -7.6, "upper_mark_eV": -1.5}, "H 1s": {"electrons_per_atom": 0.5, "centre_eV": -5.87, "lower_mark_eV": -9.2, "upper_mark_eV": -1.6}, "P 3p": {"electrons_per_atom": 1.1, "centre_eV": -5.57, "lower_mark_eV": -8.3, "upper_mark_eV": -2.3}, "O 2p": {"electrons_per_atom": 4.8, "centre_eV": -3.2, "lower_mark_eV": -7.8, "upper_mark_eV": -0.7}}, "shares_within_0.3_eV_of_the_valence_band_top_percent": {"O 2p": 79, "C 2p": 15, "H 1s": 2, "the rest": 3}, "shares_within_0.3_eV_of_the_conduction_band_bottom_percent": {"C 2p": 52, "O 2p": 33, "H 1s": 9, "the rest": 6}, "shares_of_the_highest_filled_state_percent": {"O 2p": 79, "C 2p": 16, "H 1s": 2, "the rest": 3}, "shares_of_the_lowest_empty_state_percent": {"C 2p": 52, "O 2p": 32, "H 1s": 9, "the rest": 7}}, "structure": {"cell": {"a": 14.605, "b": 4.647, "c": 8.045, "beta": 104.58}, "sites": [["C", "4e", 0.1166, 0.1658, 0.1103], ["C", "4e", 0.2074, 0.1737, 0.6834], ["H", "4e", 0.0164, 0.6888, 0.4145], ["H", "4e", 0.2008, -0.0392, 0.6238], ["H", "4e", 0.218, 0.1427, 0.8215], ["H", "4e", 0.3487, 0.7085, 1.0079], ["H", "4e", 0.4889, 0.2103, 0.855], ["P", "4e", 0.3632, 0.0182, 0.2781], ["O", "4e", 0.0439, 0.2113, 0.6483], ["O", "4e", 0.1129, 0.5507, 0.5216], ["O", "4e", 0.2841, 0.1804, 0.1409], ["O", "4e", 0.3084, 0.6338, 0.8942], ["O", "4e", 0.4111, 0.6779, 0.6786], ["O", "4e", 0.4306, 0.2363, 0.3934]], "relaxed_in": "r²SCAN+rVV10", "starting_structure": "a measured one from the Crystallography Open Database"}, "ground_state": {"method": "r²SCAN+rVV10", "program": "our DFT code", "energy_above_hull_meV_per_atom": 102, "magnetic_order": "none"}, "notes_on_the_results": {"notes": ["The remaining notes are on the crystal's structure and ground state.", "Its volume ends 7% smaller than in the measured structure from which it began. The calculation leaves out thermal and zero-point expansion."]}, "run_times": {"this_property": ["Our DFT code, r²SCAN+rVV10 single point with density of states (56 atoms, 72 k-points, 336-point k-mesh for the density of states): 82 s on 16 vCPUs (AMD EPYC)."]}}